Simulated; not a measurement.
{"formula": "Zn", "space_group": "P6_3/mmc", "property": "the optical frequencies, with the atoms that move in each", "method": {"name": "lattice dynamics at Γ, starting from the crystal as relaxed in BLYP", "program": "our DFT code", "run_in": "BLYP", "as_run": ["Our DFT code calculated the vibrations at Γ by perturbation theory in BLYP, for the relaxed crystal."], "in_general": "The harmonic frequencies at the zone centre of the primitive cell are calculated in the ground state's own method and magnetic order, for a metal or an insulator. They leave out the longitudinal shift, anharmonicity and the rest of the zone, so they can't show that a crystal is stable. Against 15 or more crystals' measurements, r²SCAN's and HSE06's highest frequency was typically 2 or 3% off, more if soft. Our DFT code gives the force constants, or VASP the forces on displaced atoms, from which our own scripts take them. The scripts impose the crystal's symmetry and the acoustic sum rule, and find the modes."}, "notes": ["Our DFT code calculated the vibrations at Γ by perturbation theory in BLYP, for the relaxed crystal."], "values": {"lowest_optical_vibration_at_Γ_in_cm⁻¹": 29, "highest_vibration_at_Γ_without_the_longitudinal_shift_in_cm⁻¹": 69}, "structure": {"cell": {"a": 2.636, "c": 5.999}, "sites": [["Zn", "2c", "1/3", "2/3", 0.25]], "relaxed_in": "BLYP", "starting_structure": "a measured one from the Crystallography Open Database"}, "notes_on_the_results": {"notes": ["Optical vibrations at Γ in cm⁻¹: 29 (×2), 69.", "The root mean square of all the frequencies at Γ, with the three acoustic ones as zero, is 33 cm⁻¹."]}, "run_times": {"this_calculation": ["Our DFT code, BLYP DFPT Γ-point phonons with their ground state (2 atoms, 6,875 k-points): 16 s on 16 vCPUs (AMD EPYC)."]}}